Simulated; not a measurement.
{"material": "amorphous Hf₀.₉Nb₀.₁O₂.₀₅ on 4H-SiC", "family": "amorphous insulators on GaN and silicon carbide", "design": {"channel": "4H-SiC", "host": "Hf", "guest": "Nb", "share": 0.1, "nitrogen": 0}, "what": "one periodic stack of amorphous Hf₀.₉Nb₀.₁O₂.₀₅ and 4H-SiC(0001), with two interfaces", "formula": "Hf32Nb4C120H24O86Si120", "method": "Quenched from the melt with the learned potential PET-MAD, and partly relaxed in r²SCAN with the channel's inner planes held. The barriers use this stack's line-up, HSE06 edges for the channel, and dielectric-dependent PBE0 edges for the vibrating glass. The channel is two mirrored halves, whose backs are capped with hydrogen and face each other across a gap.", "check_against_measurements": {"summary": "Barriers for holes were compared with 18 photoemission values from three groups, mostly of simple oxides on GaN. A change of insulator within one group's values was 0.63 eV off, against 1.03 eV for predicting no change, but among the metal oxides alone it was hardly better than predicting no change. Barriers for electrons failed the same check (1.6 eV off, no better than no change), and oxynitrides, the interface's own dipole and the other properties are unchecked.", "properties": {"barrier for holes": {"bar": "missed, with an error in a change of 0.63 eV, where 0.5 was allowed and predicting no change gives 1.03", "least_change_taken_as_resolved": "0.65 eV"}}, "failed": {"barrier for electrons": "an error in a change of 1.63 eV, against a bar of 0.50 and 1.60 for predicting no change"}}, "known_limit": "Against 12 measured cases on GaN and SiC, ten of this method's conduction edges were within about 0.8 eV, as often high as low. MgO's was about 3 eV too low, and that of an oxide of Al and Ti 1.5 eV too high. So a change in the barrier for electrons between insulators was no better than predicting none.", "caveats": ["By our own rule, a cell is partly crystallised if its cations' strongest Bragg peak is over half a perfect crystal's. Glassy ones have 0.15 to 0.4 of it, and some lie between.", "The hybrid's gaps of these glasses can miss those of real films by about 2 eV either way. Silica's is 9.9 eV against a measured 8.9 (Afanas'ev and Stesmans, 2000), and MgO's barriers on GaN are 2.3 eV for holes and 0.1 for electrons, against a measured 1.2 and 2.8 (Supardan and colleagues, 2019)."], "against_photoemission": "This very pair wasn't compared. In the check's HfO₂ on 4H-SiC, the insulator's conduction edge over the channel's valence edge is 0.23 eV above one group's measured value, and the barrier for holes is 0.57 eV above one group's measured value. This design may miss by another amount.", "quench_ps": 13.8, "partly_crystallised": false, "strongest_bragg_peak_of_the_cations": 0.279, "barriers_ev": {"electrons": 0.804, "holes": 1.943}, "r2scan_gap_at_one_k_point_ev": 2.158, "largest_force_left_ev_angstrom": 0.065, "structure_from_learned_potential": {"lattice_angstrom": [[9.228, 5.328, 0.0], [-9.228, 5.328, 0.0], [0.0, 0.0, 46.176]], "sites_fractional": [["Si", 0.0004, 0.5009, 0.5928], ["Si", 0.1716, 0.8358, 0.5929], ["Si", 0.0056, 0.0074, 0.5945], ["Si", 0.1716, 0.3365, 0.5933], ["Si", 0.3347, 0.6658, 0.5943], ["Si", 0.3351, 0.1671, 0.5903], ["Si", 0.5042, 0.5009, 0.5937], ["Si", 0.6702, 0.8313, 0.5958], ["Si", 0.4998, 0.0006, 0.5942], ["Si", 0.6656, 0.333, 0.5936], ["Si", 0.8346, 0.6674, 0.5939], ["Si", 0.8351, 0.1683, 0.5928], ["C", 0.1691, 0.6683, 0.5798], ["C", 0.3351, 0.9993, 0.579], ["C", 0.1684, 0.1693, 0.579], ["C", 0.3379, 0.502, 0.5799], ["C", 0.5033, 0.8344, 0.5817], ["C", 0.5022, 0.3352, 0.579], ["C", 0.6693, 0.6672, 0.5801], ["C", 0.8352, 0.9996, 0.5809], ["C", 0.6662, 0.1668, 0.5799], ["C", 0.8326, 0.5002, 0.5799], ["C", 0.0027, 0.8363, 0.5813], ["C", 0.0033, 0.3352, 0.5799], ["Si", 0.1673, 0.667, 0.539], ["Si", 0.3337, 0.9993, 0.5384], ["Si", 0.1663, 0.1671, 0.5386], ["Si", 0.3342, 0.5004, 0.5391], ["Si", 0.5009, 0.8335, 0.5398], ["Si", 0.5007, 0.3342, 0.5386], ["Si", 0.6669, 0.6667, 0.5392], ["Si", 0.8334, 0.9994, 0.5396], ["Si", 0.6662, 0.1665, 0.5391], ["Si", 0.8327, 0.4999, 0.5391], ["Si", 0.0002, 0.8339, 0.5394], ["Si", 0.0007, 0.3337, 0.539], ["C", 0.1667, 0.5, 0.5254], ["C", 0.3333, 0.8333, 0.5254], ["C", 0.1667, 1.0, 0.5254], ["C", 0.3333, 0.3333, 0.5254], ["C", 0.5, 0.6667, 0.5254], ["C", 0.5, 0.1667, 0.5254], ["C", 0.6667, 0.5, 0.5254], ["C", 0.8333, 0.8333, 0.5254], ["C", 0.6667, 1.0, 0.5254], ["C", 0.8333, 0.3333, 0.5254], ["C", 0.0, 0.6667, 0.5254], ["C", 0.0, 0.1667, 0.5254], ["Si", 0.1667, 0.5, 0.4844], ["Si", 0.3333, 0.8333, 0.4844], ["Si", 0.1667, 1.0, 0.4844], ["Si", 0.3333, 0.3333, 0.4844], ["Si", 0.5, 0.6667, 0.4844], ["Si", 0.5, 0.1667, 0.4844], ["Si", 0.6667, 0.5, 0.4844], ["Si", 0.8333, 0.8333, 0.4844], ["Si", 0.6667, 1.0, 0.4844], ["Si", 0.8333, 0.3333, 0.4844], ["Si", 0.0, 0.6667, 0.4844], ["Si", 0.0, 0.1667, 0.4844], ["C", 0.1667, 0.6667, 0.4708], ["C", 0.3333, 0.0, 0.4708], ["C", 0.1667, 0.1667, 0.4708], ["C", 0.3333, 0.5, 0.4708], ["C", 0.5, 0.8333, 0.4708], ["C", 0.5, 0.3333, 0.4708], ["C", 0.6667, 0.6667, 0.4708], ["C", 0.8333, 0.0, 0.4708], ["C", 0.6667, 0.1667, 0.4708], ["C", 0.8333, 0.5, 0.4708], ["C", 0.0, 0.8333, 0.4708], ["C", 0.0, 0.3333, 0.4708], ["Si", 0.1667, 0.6667, 0.4299], ["Si", 0.3333, 0.0, 0.4299], ["Si", 0.1667, 0.1667, 0.4299], ["Si", 0.3333, 0.5, 0.4299], ["Si", 0.5, 0.8333, 0.4299], ["Si", 0.5, 0.3333, 0.4299], ["Si", 0.6667, 0.6667, 0.4299], ["Si", 0.8333, 0.0, 0.4299], ["Si", 0.6667, 0.1667, 0.4299], ["Si", 0.8333, 0.5, 0.4299], ["Si", 0.0, 0.8333, 0.4299], ["Si", 0.0, 0.3333, 0.4299], ["C", 1.0, 0.5, 0.4164], ["C", 0.1667, 0.8333, 0.4164], ["C", 0.0, 0.0, 0.4164], ["C", 0.1667, 0.3333, 0.4164], ["C", 0.3333, 0.6667, 0.4164], ["C", 0.3333, 0.1667, 0.4164], ["C", 0.5, 0.5, 0.4164], ["C", 0.6667, 0.8333, 0.4164], ["C", 0.5, 1.0, 0.4164], ["C", 0.6667, 0.3333, 0.4164], ["C", 0.8333, 0.6667, 0.4164], ["C", 0.8333, 0.1667, 0.4164], ["Si", 1.0, 0.5, 0.3754], ["Si", 0.1667, 0.8333, 0.3754], ["Si", 0.0, 0.0, 0.3754], ["Si", 0.1667, 0.3333, 0.3754], ["Si", 0.3333, 0.6667, 0.3754], ["Si", 0.3333, 0.1667, 0.3754], ["Si", 0.5, 0.5, 0.3754], ["Si", 0.6667, 0.8333, 0.3754], ["Si", 0.5, 1.0, 0.3754], ["Si", 0.6667, 0.3333, 0.3754], ["Si", 0.8333, 0.6667, 0.3754], ["Si", 0.8333, 0.1667, 0.3754], ["C", 0.1667, 0.6667, 0.3617], ["C", 0.3333, 0.0, 0.3617], ["C", 0.1667, 0.1667, 0.3617], ["C", 0.3333, 0.5, 0.3617], ["C", 0.5, 0.8333, 0.3617], ["C", 0.5, 0.3333, 0.3617], ["C", 0.6667, 0.6667, 0.3617], ["C", 0.8333, 0.0, 0.3617], ["C", 0.6667, 0.1667, 0.3617], ["C", 0.8333, 0.5, 0.3617], ["C", 0.0, 0.8333, 0.3617], ["C", 0.0, 0.3333, 0.3617], ["H", 0.1667, 0.6667, 0.3385], ["H", 0.3333, 0.0, 0.3385], ["H", 0.1667, 0.1667, 0.3385], ["H", 0.3333, 0.5, 0.3385], ["H", 0.5, 0.8333, 0.3385], ["H", 0.5, 0.3333, 0.3385], ["H", 0.6667, 0.6667, 0.3385], ["H", 0.8333, 0.0, 0.3385], ["H", 0.6667, 0.1667, 0.3385], ["H", 0.8333, 0.5, 0.3385], ["H", 0.0, 0.8333, 0.3385], ["H", 0.0, 0.3333, 0.3385], ["Si", 0.9961, 0.5005, 0.0014], ["Si", 0.1645, 0.8377, 0.0001], ["Si", 0.9995, 0.0034, 0.9998], ["Si", 0.1667, 0.338, 0.9996], ["Si", 0.3344, 0.6698, 0.0009], ["Si", 0.3311, 0.1714, 0.9992], ["Si", 0.4983, 0.5045, 0.0008], ["Si", 0.6665, 0.8375, 0.9995], ["Si", 0.4974, 0.0018, 0.9994], ["Si", 0.6653, 0.34, 0.9994], ["Si", 0.8322, 0.6717, 0.0], ["Si", 0.8291, 0.1685, 0.9991], ["C", 0.1648, 0.6687, 0.0133], ["C", 0.332, 0.0038, 0.0127], ["C", 0.1651, 0.17, 0.0135], ["C", 0.3323, 0.5032, 0.0142], ["C", 0.4997, 0.8368, 0.0136], ["C", 0.4989, 0.3368, 0.0134], ["C", 0.6653, 0.6707, 0.0136], ["C", 0.8327, 0.004, 0.013], ["C", 0.6641, 0.1707, 0.0128], ["C", 0.832, 0.5036, 0.0138], ["C", 0.9991, 0.8369, 0.0136], ["C", 0.9971, 0.3338, 0.013], ["Si", 0.1663, 0.667, 0.0545], ["Si", 0.3332, 0.0008, 0.0541], ["Si", 0.1664, 0.1672, 0.0543], ["Si", 0.3333, 0.5005, 0.0548], ["Si", 0.5002, 0.8339, 0.0545], ["Si", 0.4998, 0.3337, 0.0544], ["Si", 0.6663, 0.6675, 0.0545], ["Si", 0.8332, 0.0009, 0.0542], ["Si", 0.6661, 0.1674, 0.0541], ["Si", 0.8329, 0.5005, 0.0547], ["Si", 0.9999, 0.834, 0.0545], ["Si", 0.9993, 0.3329, 0.0544], ["C", 0.1667, 0.5, 0.068], ["C", 0.3333, 0.8333, 0.068], ["C", 0.1667, 1.0, 0.068], ["C", 0.3333, 0.3333, 0.068], ["C", 0.5, 0.6667, 0.068], ["C", 0.5, 0.1667, 0.068], ["C", 0.6667, 0.5, 0.068], ["C", 0.8333, 0.8333, 0.068], ["C", 0.6667, 1.0, 0.068], ["C", 0.8333, 0.3333, 0.068], ["C", 0.0, 0.6667, 0.068], ["C", 0.0, 0.1667, 0.068], ["Si", 0.1667, 0.5, 0.1091], ["Si", 0.3333, 0.8333, 0.1091], ["Si", 0.1667, 1.0, 0.1091], ["Si", 0.3333, 0.3333, 0.1091], ["Si", 0.5, 0.6667, 0.1091], ["Si", 0.5, 0.1667, 0.1091], ["Si", 0.6667, 0.5, 0.1091], ["Si", 0.8333, 0.8333, 0.1091], ["Si", 0.6667, 1.0, 0.1091], ["Si", 0.8333, 0.3333, 0.1091], ["Si", 0.0, 0.6667, 0.1091], ["Si", 0.0, 0.1667, 0.1091], ["C", 0.1667, 0.6667, 0.1227], ["C", 0.3333, 0.0, 0.1227], ["C", 0.1667, 0.1667, 0.1227], ["C", 0.3333, 0.5, 0.1227], ["C", 0.5, 0.8333, 0.1227], ["C", 0.5, 0.3333, 0.1227], ["C", 0.6667, 0.6667, 0.1227], ["C", 0.8333, 0.0, 0.1227], ["C", 0.6667, 0.1667, 0.1227], ["C", 0.8333, 0.5, 0.1227], ["C", 0.0, 0.8333, 0.1227], ["C", 0.0, 0.3333, 0.1227], ["Si", 0.1667, 0.6667, 0.1636], ["Si", 0.3333, 0.0, 0.1636], ["Si", 0.1667, 0.1667, 0.1636], ["Si", 0.3333, 0.5, 0.1636], ["Si", 0.5, 0.8333, 0.1636], ["Si", 0.5, 0.3333, 0.1636], ["Si", 0.6667, 0.6667, 0.1636], ["Si", 0.8333, 0.0, 0.1636], ["Si", 0.6667, 0.1667, 0.1636], ["Si", 0.8333, 0.5, 0.1636], ["Si", 0.0, 0.8333, 0.1636], ["Si", 0.0, 0.3333, 0.1636], ["C", 1.0, 0.5, 0.1771], ["C", 0.1667, 0.8333, 0.1771], ["C", 0.0, 0.0, 0.1771], ["C", 0.1667, 0.3333, 0.1771], ["C", 0.3333, 0.6667, 0.1771], ["C", 0.3333, 0.1667, 0.1771], ["C", 0.5, 0.5, 0.1771], ["C", 0.6667, 0.8333, 0.1771], ["C", 0.5, 1.0, 0.1771], ["C", 0.6667, 0.3333, 0.1771], ["C", 0.8333, 0.6667, 0.1771], ["C", 0.8333, 0.1667, 0.1771], ["Si", 1.0, 0.5, 0.2181], ["Si", 0.1667, 0.8333, 0.2181], ["Si", 0.0, 0.0, 0.2181], ["Si", 0.1667, 0.3333, 0.2181], ["Si", 0.3333, 0.6667, 0.2181], ["Si", 0.3333, 0.1667, 0.2181], ["Si", 0.5, 0.5, 0.2181], ["Si", 0.6667, 0.8333, 0.2181], ["Si", 0.5, 1.0, 0.2181], ["Si", 0.6667, 0.3333, 0.2181], ["Si", 0.8333, 0.6667, 0.2181], ["Si", 0.8333, 0.1667, 0.2181], ["C", 0.1667, 0.6667, 0.2318], ["C", 0.3333, 0.0, 0.2318], ["C", 0.1667, 0.1667, 0.2318], ["C", 0.3333, 0.5, 0.2318], ["C", 0.5, 0.8333, 0.2318], ["C", 0.5, 0.3333, 0.2318], ["C", 0.6667, 0.6667, 0.2318], ["C", 0.8333, 0.0, 0.2318], ["C", 0.6667, 0.1667, 0.2318], ["C", 0.8333, 0.5, 0.2318], ["C", 0.0, 0.8333, 0.2318], ["C", 0.0, 0.3333, 0.2318], ["H", 0.1667, 0.6667, 0.2549], ["H", 0.3333, 0.0, 0.2549], ["H", 0.1667, 0.1667, 0.2549], ["H", 0.3333, 0.5, 0.2549], ["H", 0.5, 0.8333, 0.2549], ["H", 0.5, 0.3333, 0.2549], ["H", 0.6667, 0.6667, 0.2549], ["H", 0.8333, 0.0, 0.2549], ["H", 0.6667, 0.1667, 0.2549], ["H", 0.8333, 0.5, 0.2549], ["H", 0.0, 0.8333, 0.2549], ["H", 0.0, 0.3333, 0.2549], ["Hf", 0.9968, 0.989, 0.9227], ["O", 0.4845, 0.6482, 0.6796], ["O", 0.5625, 0.3945, 0.7361], ["Hf", 0.0, 0.6228, 0.771], ["Hf", 0.5271, 0.0272, 0.8289], ["Hf", 0.7906, 0.1505, 0.7651], ["O", 0.6504, 0.3237, 0.6294], ["O", 0.2738, 0.1124, 0.6745], ["O", 0.052, 0.547, 0.735], ["O", 0.2027, 0.5402, 0.8496], ["O", 0.9947, 0.4975, 0.9644], ["O", 0.2471, 0.5172, 0.7081], ["O", 0.9647, 0.3482, 0.907], ["O", 0.0768, 0.0465, 0.8053], ["O", 0.4985, 0.3826, 0.9161], ["O", 0.1621, 0.83, 0.9644], ["O", 0.0667, 0.5241, 0.8021], ["O", 0.0246, 0.0334, 0.63], ["O", 0.6931, 0.0398, 0.6827], ["O", 0.9996, 0.9996, 0.9644], ["Hf", 0.7468, 0.4551, 0.7136], ["Hf", 0.6827, 0.6761, 0.6613], ["O", 0.1793, 0.8402, 0.6296], ["Hf", 0.7254, 0.3765, 0.8241], ["O", 0.3284, 0.1857, 0.9641], ["O", 0.013, 0.021, 0.6895], ["Hf", 0.8715, 0.6736, 0.8827], ["Hf", 0.5887, 0.8593, 0.7037], ["O", 0.6732, 0.9667, 0.7418], ["O", 0.6693, 0.8509, 0.9641], ["Hf", 0.4669, 0.3089, 0.6557], ["O", 0.6005, 0.4708, 0.6839], ["O", 0.126, 0.8141, 0.7388], ["Hf", 0.7135, 0.1945, 0.6579], ["O", 0.6767, 0.8104, 0.6308], ["Hf", 0.6742, 0.8294, 0.8768], ["O", 0.2115, 0.7738, 0.7836], ["O", 0.8255, 0.5153, 0.9139], ["O", 0.8241, 0.5529, 0.8484], ["O", 0.3183, 0.3556, 0.6755], ["O", 0.797, 0.4815, 0.7859], ["Nb", 0.3399, 0.6673, 0.8782], ["Hf", 0.6314, 0.9739, 0.9371], ["O", 0.7174, 0.6921, 0.9044], ["O", 0.9771, 0.7796, 0.7934], ["O", 0.9684, 0.2028, 0.7361], ["O", 0.3713, 0.8189, 0.851], ["Hf", 0.6414, 0.5278, 0.7713], ["O", 0.8356, 0.6318, 0.7411], ["O", 0.677, 0.006, 0.8567], ["O", 0.3311, 0.015, 0.8152], ["O", 0.156, 0.1808, 0.9109], ["O", 0.393, 0.8699, 0.6843], ["Hf", 0.1687, 0.6706, 0.9454], ["Hf", 0.5673, 0.7899, 0.7722], ["O", 0.5009, 0.995, 0.9639], ["Hf", 0.4202, 0.474, 0.7163], ["O", 0.2105, 0.6858, 0.9045], ["O", 0.1842, 0.3403, 0.6286], ["O", 0.5607, 0.6363, 0.7424], ["Hf", 0.1785, 0.9478, 0.7804], ["Hf", 0.9953, 0.3646, 0.7114], ["O", 0.7955, 0.3112, 0.7369], ["O", 0.8355, 0.3696, 0.6833], ["O", 0.3004, 0.1697, 0.7768], ["Hf", 0.9732, 0.843, 0.7136], ["O", 0.2454, 0.3358, 0.8291], ["Hf", 0.839, 0.1887, 0.8802], ["O", 0.517, 0.8222, 0.906], ["Hf", 0.3212, 0.3302, 0.9381], ["Hf", 0.828, 0.3402, 0.9359], ["O", 0.6878, 0.708, 0.7931], ["Hf", 0.2307, 0.7198, 0.7148], ["Nb", 0.3361, 0.9781, 0.6612], ["O", 0.8399, 0.6697, 0.6301], ["O", 0.5168, 0.1628, 0.674], ["O", 0.8696, 0.6487, 0.6856], ["O", 0.821, 0.6696, 0.9652], ["O", 0.1802, 0.3509, 0.9647], ["O", 0.8138, 0.1706, 0.963], ["O", 0.3366, 0.1629, 0.6254], ["O", 0.517, 0.4959, 0.6296], ["O", 0.5455, 0.3962, 0.806], ["O", 0.681, 0.1795, 0.7991], ["Hf", 0.0128, 0.6658, 0.6548], ["O", 0.3035, 0.4629, 0.8973], ["O", 0.8634, 0.314, 0.8449], ["Nb", 0.2242, 0.2997, 0.8714], ["O", 0.7732, 0.9724, 0.7911], ["O", 0.3871, 0.6136, 0.7902], ["O", 0.6785, 0.3626, 0.9635], ["O", 0.3114, 0.1965, 0.8643], ["O", 0.2715, 0.3422, 0.7422], ["O", 0.8394, 0.8289, 0.8539], ["Nb", 0.1167, 0.158, 0.663], ["Hf", 0.8733, 0.8788, 0.8108], ["O", 0.3247, 0.6515, 0.6292], ["O", 0.039, 0.9856, 0.7483], ["O", 0.0295, 0.847, 0.9026], ["O", 0.1247, 0.591, 0.677], ["O", 0.688, 0.1607, 0.9122], ["O", 0.5467, 0.218, 0.8431], ["O", 0.7533, 0.8065, 0.6964], ["O", 0.0536, 0.2911, 0.6756], ["O", 0.1397, 0.8404, 0.6841], ["O", 0.9907, 0.2449, 0.789], ["Hf", 0.2899, 0.6908, 0.8118], ["O", 0.4948, 0.5017, 0.9649], ["Hf", 0.1171, 0.1866, 0.7643], ["Hf", 0.2563, 0.5089, 0.6617], ["Hf", 0.0521, 0.3569, 0.825], ["O", 0.9963, 0.5116, 0.6276], ["O", 0.4157, 0.7782, 0.7346], ["O", 0.4872, 0.0053, 0.6299], ["O", 0.021, 0.2051, 0.8612], ["Hf", 0.364, 0.2202, 0.82], ["O", 0.5039, 0.6662, 0.8603], ["Hf", 0.6653, 0.535, 0.9367], ["O", 0.8233, 0.0022, 0.9068], ["O", 0.4833, 0.8819, 0.7982], ["O", 0.8303, 0.1731, 0.6276], ["O", 0.3286, 0.6709, 0.9651]]}, "structure_after_r2scan": {"lattice_angstrom": [[9.228, 5.328, 0.0], [-9.228, 5.328, 0.0], [0.0, 0.0, 46.176]], "sites_fractional": [["Si", 1.0, 0.4975, 0.5925], ["Si", 0.1717, 0.8332, 0.5931], ["Si", 0.0045, 0.0041, 0.5939], ["Si", 0.1709, 0.3339, 0.5931], ["Si", 0.3343, 0.6626, 0.5943], ["Si", 0.3326, 0.1657, 0.5909], ["Si", 0.5044, 0.4979, 0.5938], ["Si", 0.6695, 0.8283, 0.5958], ["Si", 0.4996, 0.9979, 0.594], ["Si", 0.6661, 0.3295, 0.5935], ["Si", 0.8355, 0.6651, 0.594], ["Si", 0.8352, 0.165, 0.5925], ["C", 0.1689, 0.6658, 0.5799], ["C", 0.3349, 0.9987, 0.5795], ["C", 0.1673, 0.1669, 0.5788], ["C", 0.3379, 0.4996, 0.58], ["C", 0.5026, 0.8317, 0.5817], ["C", 0.5017, 0.3319, 0.5794], ["C", 0.6695, 0.6646, 0.5803], ["C", 0.8342, 0.9966, 0.5807], ["C", 0.6665, 0.164, 0.5799], ["C", 0.8324, 0.4978, 0.58], ["C", 0.003, 0.8339, 0.5813], ["C", 0.0027, 0.3325, 0.5797], ["Si", 0.1673, 0.6666, 0.539], ["Si", 0.3336, 0.9993, 0.5387], ["Si", 0.1662, 0.1668, 0.5385], ["Si", 0.3344, 0.5, 0.5392], ["Si", 0.5008, 0.833, 0.5399], ["Si", 0.5006, 0.3336, 0.5387], ["Si", 0.667, 0.6662, 0.5393], ["Si", 0.8332, 0.9988, 0.5395], ["Si", 0.6662, 0.166, 0.5391], ["Si", 0.8325, 0.4994, 0.5391], ["Si", 0.0003, 0.8334, 0.5394], ["Si", 0.0007, 0.3333, 0.5389], ["C", 0.1667, 0.5, 0.5254], ["C", 0.3333, 0.8333, 0.5254], ["C", 0.1667, 1.0, 0.5254], ["C", 0.3333, 0.3333, 0.5254], ["C", 0.5, 0.6667, 0.5254], ["C", 0.5, 0.1667, 0.5254], ["C", 0.6667, 0.5, 0.5254], ["C", 0.8333, 0.8333, 0.5254], ["C", 0.6667, 1.0, 0.5254], ["C", 0.8333, 0.3333, 0.5254], ["C", 0.0, 0.6667, 0.5254], ["C", 0.0, 0.1667, 0.5254], ["Si", 0.1667, 0.5, 0.4844], ["Si", 0.3333, 0.8333, 0.4844], ["Si", 0.1667, 1.0, 0.4844], ["Si", 0.3333, 0.3333, 0.4844], ["Si", 0.5, 0.6667, 0.4844], ["Si", 0.5, 0.1667, 0.4844], ["Si", 0.6667, 0.5, 0.4844], ["Si", 0.8333, 0.8333, 0.4844], ["Si", 0.6667, 1.0, 0.4844], ["Si", 0.8333, 0.3333, 0.4844], ["Si", 0.0, 0.6667, 0.4844], ["Si", 0.0, 0.1667, 0.4844], ["C", 0.1667, 0.6667, 0.4708], ["C", 0.3333, 0.0, 0.4708], ["C", 0.1667, 0.1667, 0.4708], ["C", 0.3333, 0.5, 0.4708], ["C", 0.5, 0.8333, 0.4708], ["C", 0.5, 0.3333, 0.4708], ["C", 0.6667, 0.6667, 0.4708], ["C", 0.8333, 0.0, 0.4708], ["C", 0.6667, 0.1667, 0.4708], ["C", 0.8333, 0.5, 0.4708], ["C", 0.0, 0.8333, 0.4708], ["C", 0.0, 0.3333, 0.4708], ["Si", 0.1667, 0.6667, 0.4299], ["Si", 0.3333, 0.0, 0.4299], ["Si", 0.1667, 0.1667, 0.4299], ["Si", 0.3333, 0.5, 0.4299], ["Si", 0.5, 0.8333, 0.4299], ["Si", 0.5, 0.3333, 0.4299], ["Si", 0.6667, 0.6667, 0.4299], ["Si", 0.8333, 0.0, 0.4299], ["Si", 0.6667, 0.1667, 0.4299], ["Si", 0.8333, 0.5, 0.4299], ["Si", 0.0, 0.8333, 0.4299], ["Si", 0.0, 0.3333, 0.4299], ["C", 1.0, 0.5, 0.4164], ["C", 0.1667, 0.8333, 0.4164], ["C", 0.0, 0.0, 0.4164], ["C", 0.1667, 0.3333, 0.4164], ["C", 0.3333, 0.6667, 0.4164], ["C", 0.3333, 0.1667, 0.4164], ["C", 0.5, 0.5, 0.4164], ["C", 0.6667, 0.8333, 0.4164], ["C", 0.5, 1.0, 0.4164], ["C", 0.6667, 0.3333, 0.4164], ["C", 0.8333, 0.6667, 0.4164], ["C", 0.8333, 0.1667, 0.4164], ["Si", 1.0, 0.5, 0.3754], ["Si", 0.1667, 0.8333, 0.3754], ["Si", 0.0, 0.0, 0.3754], ["Si", 0.1667, 0.3333, 0.3754], ["Si", 0.3333, 0.6667, 0.3754], ["Si", 0.3333, 0.1667, 0.3754], ["Si", 0.5, 0.5, 0.3754], ["Si", 0.6667, 0.8333, 0.3754], ["Si", 0.5, 1.0, 0.3754], ["Si", 0.6667, 0.3333, 0.3754], ["Si", 0.8333, 0.6667, 0.3754], ["Si", 0.8333, 0.1667, 0.3754], ["C", 0.1667, 0.6667, 0.3617], ["C", 0.3333, 0.0, 0.3617], ["C", 0.1667, 0.1667, 0.3617], ["C", 0.3333, 0.5, 0.3617], ["C", 0.5, 0.8333, 0.3617], ["C", 0.5, 0.3333, 0.3617], ["C", 0.6667, 0.6667, 0.3617], ["C", 0.8333, 0.0, 0.3617], ["C", 0.6667, 0.1667, 0.3617], ["C", 0.8333, 0.5, 0.3617], ["C", 0.0, 0.8333, 0.3617], ["C", 0.0, 0.3333, 0.3617], ["H", 0.1667, 0.6667, 0.3385], ["H", 0.3333, 0.0, 0.3385], ["H", 0.1667, 0.1667, 0.3385], ["H", 0.3333, 0.5, 0.3385], ["H", 0.5, 0.8333, 0.3385], ["H", 0.5, 0.3333, 0.3385], ["H", 0.6667, 0.6667, 0.3385], ["H", 0.8333, 0.0, 0.3385], ["H", 0.6667, 0.1667, 0.3385], ["H", 0.8333, 0.5, 0.3385], ["H", 0.0, 0.8333, 0.3385], ["H", 0.0, 0.3333, 0.3385], ["Si", 0.9958, 0.4978, 0.0013], ["Si", 0.1639, 0.8356, 0.0002], ["Si", 0.9989, 0.001, 0.0001], ["Si", 0.1661, 0.3351, 0.9997], ["Si", 0.3329, 0.6674, 0.0008], ["Si", 0.3305, 0.1683, 0.9996], ["Si", 0.4976, 0.5016, 0.0009], ["Si", 0.6658, 0.8344, 0.9999], ["Si", 0.4969, 0.9989, 0.9994], ["Si", 0.6651, 0.3365, 0.9996], ["Si", 0.8311, 0.669, 0.9999], ["Si", 0.8286, 0.1651, 0.9994], ["C", 0.164, 0.6666, 0.0134], ["C", 0.3318, 0.0012, 0.0128], ["C", 0.1646, 0.1677, 0.0136], ["C", 0.3318, 0.5013, 0.014], ["C", 0.4989, 0.8341, 0.0136], ["C", 0.4987, 0.3343, 0.0134], ["C", 0.6646, 0.668, 0.0137], ["C", 0.8322, 0.0013, 0.0132], ["C", 0.6635, 0.1678, 0.0128], ["C", 0.8318, 0.5014, 0.0137], ["C", 0.9982, 0.8344, 0.0136], ["C", 0.9968, 0.3317, 0.013], ["Si", 0.1659, 0.6666, 0.0545], ["Si", 0.3331, 0.0003, 0.0541], ["Si", 0.1663, 0.1668, 0.0543], ["Si", 0.3332, 0.5002, 0.0546], ["Si", 0.4999, 0.8333, 0.0544], ["Si", 0.4998, 0.3332, 0.0543], ["Si", 0.6662, 0.667, 0.0545], ["Si", 0.8332, 0.0004, 0.0543], ["Si", 0.6659, 0.1668, 0.0541], ["Si", 0.8329, 0.5002, 0.0545], ["Si", 0.9997, 0.8334, 0.0544], ["Si", 0.9992, 0.3324, 0.0543], ["C", 0.1667, 0.5, 0.068], ["C", 0.3333, 0.8333, 0.068], ["C", 0.1667, 1.0, 0.068], ["C", 0.3333, 0.3333, 0.068], ["C", 0.5, 0.6667, 0.068], ["C", 0.5, 0.1667, 0.068], ["C", 0.6667, 0.5, 0.068], ["C", 0.8333, 0.8333, 0.068], ["C", 0.6667, 1.0, 0.068], ["C", 0.8333, 0.3333, 0.068], ["C", 0.0, 0.6667, 0.068], ["C", 0.0, 0.1667, 0.068], ["Si", 0.1667, 0.5, 0.1091], ["Si", 0.3333, 0.8333, 0.1091], ["Si", 0.1667, 1.0, 0.1091], ["Si", 0.3333, 0.3333, 0.1091], ["Si", 0.5, 0.6667, 0.1091], ["Si", 0.5, 0.1667, 0.1091], ["Si", 0.6667, 0.5, 0.1091], ["Si", 0.8333, 0.8333, 0.1091], ["Si", 0.6667, 1.0, 0.1091], ["Si", 0.8333, 0.3333, 0.1091], ["Si", 0.0, 0.6667, 0.1091], ["Si", 0.0, 0.1667, 0.1091], ["C", 0.1667, 0.6667, 0.1227], ["C", 0.3333, 0.0, 0.1227], ["C", 0.1667, 0.1667, 0.1227], ["C", 0.3333, 0.5, 0.1227], ["C", 0.5, 0.8333, 0.1227], ["C", 0.5, 0.3333, 0.1227], ["C", 0.6667, 0.6667, 0.1227], ["C", 0.8333, 0.0, 0.1227], ["C", 0.6667, 0.1667, 0.1227], ["C", 0.8333, 0.5, 0.1227], ["C", 0.0, 0.8333, 0.1227], ["C", 0.0, 0.3333, 0.1227], ["Si", 0.1667, 0.6667, 0.1636], ["Si", 0.3333, 0.0, 0.1636], ["Si", 0.1667, 0.1667, 0.1636], ["Si", 0.3333, 0.5, 0.1636], ["Si", 0.5, 0.8333, 0.1636], ["Si", 0.5, 0.3333, 0.1636], ["Si", 0.6667, 0.6667, 0.1636], ["Si", 0.8333, 0.0, 0.1636], ["Si", 0.6667, 0.1667, 0.1636], ["Si", 0.8333, 0.5, 0.1636], ["Si", 0.0, 0.8333, 0.1636], ["Si", 0.0, 0.3333, 0.1636], ["C", 1.0, 0.5, 0.1771], ["C", 0.1667, 0.8333, 0.1771], ["C", 0.0, 0.0, 0.1771], ["C", 0.1667, 0.3333, 0.1771], ["C", 0.3333, 0.6667, 0.1771], ["C", 0.3333, 0.1667, 0.1771], ["C", 0.5, 0.5, 0.1771], ["C", 0.6667, 0.8333, 0.1771], ["C", 0.5, 1.0, 0.1771], ["C", 0.6667, 0.3333, 0.1771], ["C", 0.8333, 0.6667, 0.1771], ["C", 0.8333, 0.1667, 0.1771], ["Si", 1.0, 0.5, 0.2181], ["Si", 0.1667, 0.8333, 0.2181], ["Si", 0.0, 0.0, 0.2181], ["Si", 0.1667, 0.3333, 0.2181], ["Si", 0.3333, 0.6667, 0.2181], ["Si", 0.3333, 0.1667, 0.2181], ["Si", 0.5, 0.5, 0.2181], ["Si", 0.6667, 0.8333, 0.2181], ["Si", 0.5, 1.0, 0.2181], ["Si", 0.6667, 0.3333, 0.2181], ["Si", 0.8333, 0.6667, 0.2181], ["Si", 0.8333, 0.1667, 0.2181], ["C", 0.1667, 0.6667, 0.2318], ["C", 0.3333, 0.0, 0.2318], ["C", 0.1667, 0.1667, 0.2318], ["C", 0.3333, 0.5, 0.2318], ["C", 0.5, 0.8333, 0.2318], ["C", 0.5, 0.3333, 0.2318], ["C", 0.6667, 0.6667, 0.2318], ["C", 0.8333, 0.0, 0.2318], ["C", 0.6667, 0.1667, 0.2318], ["C", 0.8333, 0.5, 0.2318], ["C", 0.0, 0.8333, 0.2318], ["C", 0.0, 0.3333, 0.2318], ["H", 0.1667, 0.6667, 0.2549], ["H", 0.3333, 0.0, 0.2549], ["H", 0.1667, 0.1667, 0.2549], ["H", 0.3333, 0.5, 0.2549], ["H", 0.5, 0.8333, 0.2549], ["H", 0.5, 0.3333, 0.2549], ["H", 0.6667, 0.6667, 0.2549], ["H", 0.8333, 0.0, 0.2549], ["H", 0.6667, 0.1667, 0.2549], ["H", 0.8333, 0.5, 0.2549], ["H", 0.0, 0.8333, 0.2549], ["H", 0.0, 0.3333, 0.2549], ["Hf", 0.9976, 0.9748, 0.9236], ["O", 0.4845, 0.6366, 0.6795], ["O", 0.5633, 0.3739, 0.7355], ["Hf", 0.9996, 0.6003, 0.7711], ["Hf", 0.5274, 0.0058, 0.8293], ["Hf", 0.7922, 0.1325, 0.7654], ["O", 0.6512, 0.3156, 0.6294], ["O", 0.2818, 0.1003, 0.6756], ["O", 0.0547, 0.5293, 0.7348], ["O", 0.2048, 0.5231, 0.8493], ["O", 0.9949, 0.4933, 0.9643], ["O", 0.2463, 0.4983, 0.7081], ["O", 0.9651, 0.3357, 0.9073], ["O", 0.0753, 0.0252, 0.8051], ["O", 0.4957, 0.3735, 0.9162], ["O", 0.161, 0.828, 0.9644], ["O", 0.0677, 0.5027, 0.802], ["O", 0.0222, 0.0258, 0.6295], ["O", 0.6978, 0.0287, 0.683], ["O", 0.999, 0.9975, 0.9647], ["Hf", 0.7493, 0.4388, 0.7133], ["Hf", 0.6815, 0.6668, 0.66], ["O", 0.1809, 0.8344, 0.6298], ["Hf", 0.7241, 0.356, 0.8247], ["O", 0.3276, 0.1791, 0.9644], ["O", 0.0215, 0.0056, 0.6882], ["Hf", 0.8697, 0.6589, 0.883], ["Hf", 0.5928, 0.8473, 0.7037], ["O", 0.6742, 0.9489, 0.7421], ["O", 0.6683, 0.8447, 0.9645], ["Hf", 0.4749, 0.2999, 0.6557], ["O", 0.6058, 0.4631, 0.6836], ["O", 0.1266, 0.7957, 0.7384], ["Hf", 0.7168, 0.1823, 0.6581], ["O", 0.6752, 0.8051, 0.6308], ["Hf", 0.6744, 0.8138, 0.8776], ["O", 0.2111, 0.7522, 0.7833], ["O", 0.8238, 0.502, 0.9144], ["O", 0.8212, 0.5305, 0.8496], ["O", 0.3227, 0.3435, 0.6749], ["O", 0.798, 0.4625, 0.787], ["Nb", 0.3392, 0.6495, 0.8786], ["Hf", 0.6277, 0.9632, 0.9374], ["O", 0.7167, 0.6779, 0.9047], ["O", 0.9784, 0.7598, 0.7929], ["O", 0.97, 0.184, 0.7366], ["O", 0.3693, 0.8, 0.8509], ["Hf", 0.6412, 0.5048, 0.7712], ["O", 0.8338, 0.6086, 0.7418], ["O", 0.6781, 0.99, 0.8573], ["O", 0.3307, 0.9932, 0.815], ["O", 0.158, 0.1656, 0.9114], ["O", 0.3993, 0.8611, 0.6852], ["Hf", 0.1644, 0.6682, 0.9451], ["Hf", 0.5686, 0.7693, 0.7724], ["O", 0.5, 0.9894, 0.9639], ["Hf", 0.4199, 0.4562, 0.716], ["O", 0.213, 0.673, 0.9045], ["O", 0.1837, 0.3361, 0.6285], ["O", 0.5597, 0.6148, 0.7426], ["Hf", 0.1787, 0.9263, 0.78], ["Hf", 0.9992, 0.3456, 0.7116], ["O", 0.7992, 0.2945, 0.7376], ["O", 0.8412, 0.3538, 0.6836], ["O", 0.2996, 0.1495, 0.7774], ["Hf", 0.9769, 0.8293, 0.7128], ["O", 0.2457, 0.3146, 0.8297], ["Hf", 0.8406, 0.1734, 0.8809], ["O", 0.5171, 0.8077, 0.9064], ["Hf", 0.3198, 0.3224, 0.9388], ["Hf", 0.8284, 0.3289, 0.936], ["O", 0.6879, 0.6853, 0.793], ["Hf", 0.2333, 0.7028, 0.715], ["Nb", 0.3394, 0.966, 0.6621], ["O", 0.8428, 0.6657, 0.6305], ["O", 0.5234, 0.1539, 0.6745], ["O", 0.8782, 0.6329, 0.6867], ["O", 0.8198, 0.6656, 0.965], ["O", 0.1787, 0.3454, 0.9647], ["O", 0.8128, 0.1634, 0.9634], ["O", 0.327, 0.1646, 0.6262], ["O", 0.5191, 0.4911, 0.6298], ["O", 0.5447, 0.3734, 0.8061], ["O", 0.6821, 0.1589, 0.7997], ["Hf", 0.017, 0.6562, 0.6547], ["O", 0.3004, 0.448, 0.8969], ["O", 0.865, 0.296, 0.8451], ["Nb", 0.2265, 0.28, 0.8719], ["O", 0.7743, 0.9507, 0.791], ["O", 0.3871, 0.593, 0.7901], ["O", 0.6784, 0.3549, 0.9636], ["O", 0.3108, 0.1737, 0.8649], ["O", 0.2723, 0.3204, 0.7416], ["O", 0.8379, 0.8096, 0.854], ["Nb", 0.1249, 0.1471, 0.6619], ["Hf", 0.8728, 0.8564, 0.8107], ["O", 0.3257, 0.647, 0.6293], ["O", 0.0402, 0.9678, 0.7479], ["O", 0.0277, 0.8286, 0.904], ["O", 0.1336, 0.5831, 0.6762], ["O", 0.6889, 0.1495, 0.9122], ["O", 0.5453, 0.1953, 0.8436], ["O", 0.7556, 0.7919, 0.6959], ["O", 0.0567, 0.272, 0.676], ["O", 0.1457, 0.8296, 0.6841], ["O", 0.991, 0.2243, 0.7897], ["Hf", 0.2906, 0.6712, 0.8116], ["O", 0.4939, 0.4956, 0.9649], ["Hf", 0.1183, 0.1669, 0.7645], ["Hf", 0.2627, 0.5005, 0.661], ["Hf", 0.0532, 0.3378, 0.8255], ["O", 0.9949, 0.5029, 0.6274], ["O", 0.418, 0.7601, 0.7346], ["O", 0.4873, 0.001, 0.63], ["O", 0.0232, 0.1891, 0.8622], ["Hf", 0.364, 0.1972, 0.8205], ["O", 0.505, 0.652, 0.8606], ["Hf", 0.6639, 0.5215, 0.9373], ["O", 0.826, 0.9894, 0.9073], ["O", 0.4845, 0.8607, 0.7985], ["O", 0.832, 0.1661, 0.6273], ["O", 0.3231, 0.668, 0.965]]}, "definitions": "The barrier for holes is the channel's valence edge less the insulator's, and that for electrons is the insulator's conduction edge less the channel's. By our own rule, the glass's valence edge passes over one filled level for every 20 anions, which in oxides usually puts it 0.2 to 0.7 eV under the highest, and with nitrogen can put it further. Its conduction edge passes over up to as many empty levels that are spread over fewer than ten atoms.", "run_times": ["r²SCAN and HSE06 on the channel's crystal (8 atoms): 8 s on 16 vCPUs (Intel Xeon).", "melt, quench and vibrations of the glass with PET-MAD, 6 runs (110 atoms): 1,547 to 1,748 s each on 4 vCPUs (AMD EPYC).", "r²SCAN relaxation of the glass in the DFT code, 6 runs (110 atoms): 543 to 1,457 s each on 16 vCPUs (Intel Xeon).", "levels of the glass in the DFT code, once with HSE06 and twice with dielectric-dependent PBE0, 6 runs (110 atoms): 823 to 1,585 s each on 16 vCPUs (Intel Xeon).", "melt and quench of the insulator on the channel with PET-MAD, 10 runs (290 atoms): 942 to 1,781 s each on 16 vCPUs (AMD EPYC, Intel Xeon).", "r²SCAN relaxation of the stack in the DFT code, 10 runs (386 atoms): 286 to 1,109 s each on 16 vCPUs (Intel Xeon)."]}